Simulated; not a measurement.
{"formula": "TiNi14Sb", "space_group": "P4/mmm", "property": "magnetic ground state among collinear orders", "method": {"name": "r²SCAN", "program": "dft", "known_error": "On metals of V to Ni other than oxides and halides in our tests, it told rightly whether a magnet has a net moment or is an antiferromagnet in 82 of 96, made strong magnets' net moments 14% too large on average, and gave moments to 13 of 22 that have no magnetic order. Its competing phases and elements may have used any of our builds. Put on one zero, their energies agreed within 0.13 meV per atom in nine of ten, but about one magnetic run in fifty ended in another state."}, "notes": ["The moments are spins alone, and a site's is that within a sphere whose radius is about 0.4 of its atom's shortest bond.", "A label such as Ni1 counts that element's sites, in the structure's order.", "The values with spin–orbit coupling rest on a further run, with no atom moved and the spins started along c. All the others leave it out.", "Moments that are too large can reverse the polarisation's sign, as they do in iron.", "In our tests r²SCAN made most magnetic metals' net moments too large, a few by over half. A weak moment can be several times too large, and even a large one may not be real."], "caution": "Some of these results are doubtful; see the notes after them.", "structure": {"cell": {"a": 5.044, "c": 7.09}, "sites": [["Ti", "1a", 0, 0, 0], ["Ni", "1b", 0, 0, 0.5], ["Ni", "1d", 0.5, 0.5, 0.5], ["Ni", "2e", 0, 0.5, 0.5], ["Ni", "2f", 0, 0.5, 0], ["Ni", "8r", 0.2465, 0.2465, 0.2617], ["Sb", "1c", 0.5, 0.5, 0]], "relaxed_in": "r²SCAN", "starting_structure": "a calculated one from the Alexandria database"}, "values": {"magnetic_order": "ferromagnetic", "kind_of_order_is_decided_in_this_method": false, "net_moment_μB_per_formula_unit": 6.65, "magnetisation_T": 0.43, "site_moments_μB": {"Ti": -0.21, "Ni1": 0.9, "Ni2": 0.86, "Ni3": 0.81, "Ni4": 0.08, "Ni5": 0.51}, "spin_polarisation_at_fermi_level_percent": -78, "with_spin_orbit": {"sizes_of_spin_moments_μB": {"Ti": 0.2, "Ni": {"from": 0.07, "to": 0.88}}, "net_spin_moment_μB_per_formula_unit": 6.44}, "without_it_on_the_same_k_points": {"sizes_of_spin_moments_μB": {"Ti": 0.2, "Ni": {"from": 0.07, "to": 0.88}}, "net_spin_moment_μB_per_formula_unit": 6.47}, "list_of_orders": [{"order": "parallel spins", "energy_meV_per_magnetic_atom": 0}, {"order": "spins opposed in all of the Ni5–Ni5 pairs at 3.71 Å", "energy_meV_per_magnetic_atom": 0.1}, {"order": "no moments", "energy_meV_per_magnetic_atom": 48}]}, "ground_state": {"method": "r²SCAN", "program": "dft", "energy_above_hull_meV_per_atom": 57}, "notes_on_the_results": {"notes": ["By their coarse meshes of k-points, the list's energies can be several meV off.", "The polarisation is averaged over about 0.1 eV, and is negative since it favours the minority spin.", "The magnetic order is undecided, since the lowest states are too close to rank with confidence. One of them has opposed spins and no net moment, and the values are for another.", "No state is clearly lower than this one, of those found from 11 collinear starts. The list's distances and energies, per magnetic atom, are from rougher runs with fewer k-points, on the structure relaxed from parallel spins. With the two compared states relaxed and with the full k-points, the best other state lies 0.2 meV per magnetic atom lower. That is so slight that parallel spins are shown by convention. The atoms that count as magnetic here are 6/7 of the Ni."]}}